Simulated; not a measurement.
{"formula": "Ba2AlSbSe5", "space_group": "Cmc2_1", "property": "large polarons", "method": {"name": "r²SCAN+rVV10, by Fröhlich's model and Feynman's solution of it, from the band masses, the Born charges and the vibrations at Γ, with the response to a field in r²SCAN", "program": "dft", "known_error": "In our tests on six simple semiconductors and halides, the electrons' coupling lay within 20% of the value that follows from measurements in five (listed by Devreese, arXiv:cond-mat/0004497) and was half of it in CuCl (whose measured phonon we took from memory), and holes, edges of d or f bands and compounds of Pb, Bi or Po weren't tested."}, "notes": ["Spin–orbit coupling is left out. Where an edge is made of the levels of Sb or Se, other than s levels, it can change that carrier's mass severalfold, and the other values change with the mass.", "Masses are in electron masses, at the polar phonons' energy from each band edge, and α is the Fröhlich coupling. The model leaves out short-range forces, which can trap a carrier whatever its α.", "Here k is in the reciprocal vectors of the cell that is given.", "The remaining notes are on the crystal's structure and ground state.", "The gap in r²SCAN+rVV10 is typically 20 to 30% too narrow, by our tests."], "caution": "Some of these results are doubtful; see the notes after them.", "structure": {"cell": {"a": 4.199, "b": 18.597, "c": 13.451}, "sites": [["Ba", "4a", 0, 0.1157, 0], ["Ba", "4a", 0, 0.1297, 0.3587], ["Al", "4a", 0, 0.4472, 0.2663], ["Sb", "4a", 0, 0.2039, 0.6548], ["Se", "4a", 0, 0.0251, 0.6747], ["Se", "4a", 0, 0.291, 0.0149], ["Se", "4a", 0, 0.3207, 0.3102], ["Se", "4a", 0, 0.3435, 0.6776], ["Se", "4a", 0, 0.494, 0.9211]], "relaxed_in": "r²SCAN+rVV10", "starting_structure": "a calculated one from the Alexandria database"}, "values": {"electron_frohlich_coupling": null, "electron_polaron_binding_meV": null, "electron_polaron_mass_m_e": null, "hole_frohlich_coupling": null, "hole_polaron_binding_meV": null, "hole_polaron_mass_m_e": null, "mean_longitudinal_polar_phonon_meV": null}, "ground_state": {"method": "r²SCAN+rVV10", "program": "dft", "energy_above_hull_meV_per_atom": 13, "magnetic_order": "none"}, "notes_on_the_results": {"notes": ["A polar vibration is so soft that the coupling depends on small errors in the forces. The lowest polar one lies at 25 cm⁻¹, and its kinetic energy is 76% Sb and 21% Se. Adding (2.5 meV)² to the square of each vibration's energy changes the coupling by more than our limit of 8%.", "ε∞ is 7.06 and ε₀ is 77.0, and 1/ε∞ − 1/ε₀, as a mean over directions, is 0.119. The longitudinal polar modes that screen most lie between 7 and 35 meV. One mean stands for them only roughly. Of all this, only ε∞ counts as a value.", "Electrons, at a point near k = (0, 0.77, 0): the conductivity mass is 0.63, and α uses ⟨√m⟩² = 0.95. Summed over the polar modes, α is 3.52, and with a mean phonon of 15 meV the length √(ħ/2mω) is 16.1 Å. The polaron is bound by 56.7 meV, and its mass is 5.0. With the band's anisotropy, the coupling is taken to add to the polaron's mass as α = 6.21 would in a round band. By direction and band, the masses run from about 0.22 to 3.7 or more, so one mass stands for them only roughly. The polaron's mass is unsure, since at so strong a coupling it rises steeply with any error in α, and the carrier may trap itself. None of these numbers for the electrons counts as a value, since they rest on that soft vibration.", "Holes, at a point near k = (0.23, 0.92, 0): the conductivity mass is 0.76, and α uses ⟨√m⟩² = 0.81. Summed over the polar modes, α is 3.31, and with a mean phonon of 15 meV the length √(ħ/2mω) is 17.4 Å. The polaron is bound by 53.8 meV, and its mass is 1.7. By direction and band, the masses run from about 0.47 to 1.6 or more, so one mass stands for them only roughly. None of these numbers for the holes counts as a value, since they rest on that soft vibration."]}, "run_times": {"this_property": ["r²SCAN+rVV10 finite-difference Γ-point phonons with their ground state (18 atoms, 40 k-points): 7.8 min on 16 vCPUs (Intel Xeon).", "r²SCAN DFPT permittivity and Born charges with their ground state (18 atoms, 40 k-points, further k-points of its own for the field's response): 2.3 min on 16 vCPUs (Intel Xeon).", "r²SCAN+rVV10 single point with band energies, 2 runs (18 atoms, 20 k-points): 47 s (bands at 99 k-points) and 1.9 min (bands at 197 k-points) on 16 vCPUs (Intel Xeon).", "r²SCAN+rVV10 single point with band energies, 2 runs (18 atoms, 20 k-points, bands at 1 k-point): 22 to 25 s each on 4 vCPUs (Intel Xeon).", "Together these used 3.4 vCPU-hours."]}}